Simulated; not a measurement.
{"formula": "La2Zr2O7", "space_group": "Cmc2_1", "property": "dielectric response", "method": {"name": "r²SCAN perturbation theory, at 0 K", "program": "dft", "known_error": "In our tests against measurements, in r²SCAN, electronic permittivities under 5, in transition metals' compounds, were typically 10% off (4 crystals), and static ones from 20 to 40 were 16% off (20, mostly measured at room temperature)."}, "notes": ["The indices and the reflectance, at normal incidence, hold well below the gap and above the vibrations, and the polarisability is by Clausius and Mossotti's relation. A single permittivity is a mean over directions, and the single index and the reflectance follow from the mean electronic permittivity. The principal indices are listed lowest first, and the birefringence is their spread.", "Tensors have x along a and y in the plane of a and b, and a Born tensor is that of the atom at its site's listed position, with a row for each direction of the field. An element's sites are numbered in the structure's order.", "The listed frequencies are harmonic, at Γ and transverse, with each degenerate set given once. Stability away from Γ wasn't calculated.", "The static permittivity is for a cell that keeps its shape, so it leaves out any part from a piezoelectric strain.", "The remaining notes are on the crystal's structure and ground state.", "The gap in r²SCAN is typically 20 to 30% too narrow, by our tests."], "structure": {"cell": {"a": 4.087, "b": 27.558, "c": 5.79}, "sites": [["La", "4a", 0, 0.0566, 0], ["La", "4a", 0, 0.2161, 0.4416], ["Zr", "4a", 0, 0.3423, 0.4534], ["Zr", "4a", 0, 0.4461, 0.9679], ["O", "4a", 0, 0.0415, 0.4389], ["O", "4a", 0, 0.1483, 0.9399], ["O", "4a", 0, 0.2849, 0.6849], ["O", "4a", 0, 0.2898, 0.195], ["O", "4a", 0, 0.3901, 0.7405], ["O", "4a", 0, 0.4114, 0.2746], ["O", "4a", 0, 0.4861, 0.6374]], "relaxed_in": "r²SCAN", "starting_structure": "a guess, made by putting other elements into another crystal's structure, and relaxing or resizing it with learned potentials"}, "values": {"static_permittivity": 38.4, "electronic_permittivity": 4.41, "ionic_permittivity": 34.0, "refractive_index": 2.1, "principal_refractive_indices": [2.084, 2.087, 2.131], "birefringence": 0.047, "reflectance_below_the_gap": 0.126, "electronic_polarisability_Å3_per_formula_unit": 20.7, "static_permittivity_tensor": [[31.5, 0, 0], [0, 27.1, 0], [0, 0, 56.5]], "electronic_permittivity_tensor": [[4.54, 0, 0], [0, 4.34, 0], [0, 0, 4.36]], "born_charges_e": [{"site": "La1", "mean": 4.06, "tensor": [[4.71, 0, 0], [0, 3.83, -0.34], [0, -0.25, 3.63]]}, {"site": "La2", "mean": 4.14, "tensor": [[4.33, 0, 0], [0, 3.71, 0.16], [0, 0.12, 4.39]]}, {"site": "Zr1", "mean": 5.63, "tensor": [[5.9, 0, 0], [0, 6.35, 0.56], [0, 0.02, 4.65]]}, {"site": "Zr2", "mean": 5.46, "tensor": [[5.35, 0, 0], [0, 4.9, 0.3], [0, 0.37, 6.13]]}, {"site": "O1", "mean": -2.72, "tensor": [[-4.32, 0, 0], [0, -1.65, 0.2], [0, 0.18, -2.19]]}, {"site": "O2", "mean": -2.82, "tensor": [[-4.8, 0, 0], [0, -2.27, 0.21], [0, 0.02, -1.38]]}, {"site": "O3", "mean": -2.73, "tensor": [[-2.25, 0, 0], [0, -3.09, 0.49], [0, 0.24, -2.83]]}, {"site": "O4", "mean": -2.69, "tensor": [[-2.35, 0, 0], [0, -2.76, -0.73], [0, -0.47, -2.95]]}, {"site": "O5", "mean": -2.73, "tensor": [[-1.77, 0, 0], [0, -3.3, -1.56], [0, -1.34, -3.13]]}, {"site": "O6", "mean": -2.81, "tensor": [[-2.14, 0, 0], [0, -2.7, 0.99], [0, 1.28, -3.57]]}, {"site": "O7", "mean": -2.8, "tensor": [[-2.65, 0, 0], [0, -3.0, 0.71], [0, 0.88, -2.73]]}], "infrared_active_frequencies_cm-1": [32, 57, 66, 87, 100, 106, 111, 112, 116, 121, 133, 144, 162, 170, 177, 201, 203, 210, 215, 219, 231, 244, 252, 260, 260, 268, 276, 290, 299, 304, 309, 328, 348, 350, 353, 371, 405, 428, 442, 448, 458, 489, 541, 542, 551, 573, 574, 579, 632, 664, 755, 763], "permittivity_that_each_adds": [8.54, 0.39, 0.05, 2.21, 0.28, 1.41, 1.03, 3.67, 0.46, 0.34, 0.25, 0.44, 1.29, 0.0, 0.98, 0.0, 0.25, 0.25, 0.17, 0.32, 0.08, 0.04, 1.74, 3.23, 0.11, 0.9, 0.42, 2.32, 0.5, 0.01, 0.4, 0.04, 0.0, 0.02, 0.08, 0.0, 0.36, 0.09, 0.01, 0.1, 0.07, 0.13, 0.04, 0.29, 0.1, 0.01, 0.24, 0.24, 0.0, 0.01, 0.02, 0.0], "other_optical_frequencies_cm-1": [81, 97, 108, 154, 198, 264, 270, 335, 341, 542, 556], "highest_polar_longitudinal_frequency_cm-1": 771}, "measured": ["Measured on La2Zr2O7 (Fd-3m): static permittivity 25 (ceramic)."], "ground_state": {"method": "r²SCAN", "program": "dft", "energy_above_hull_meV_per_atom": 70, "magnetic_order": "none"}, "notes_on_the_results": {"notes": ["Of the 34.0 that the ions add to the mean permittivity, 8.54 comes from the vibration at 32 cm⁻¹ (kinetic energy 77% La and 19% O), 3.67 from that at 112 cm⁻¹ (38% La, 37% O and 25% Zr) and 3.23 from that at 260 cm⁻¹ (81% O and 15% Zr). The polar vibrations' mean frequency, weighted by what each adds and taken over inverse squares, is 60 cm⁻¹.", "The lowest optical vibration's kinetic energy is 77% La and 19% O, and the highest one's 95% O.", "The remaining notes are on the crystal's structure and ground state.", "The crystal lies 70 meV per atom above another structure of this formula, a measured one (COD 2002248) in space group Fd-3m."]}, "run_times": {"this_property": ["r²SCAN DFPT Γ-point phonons, permittivity and Born charges with their ground state (22 atoms, 40 k-points, further k-points of its own for the field's response): 94 s on 16 vCPUs (AMD EPYC)."]}}